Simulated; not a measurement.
{"formula": "Sc3Al2Ge4", "space_group": "C2/m", "property": "orbital make-up of the electronic states", "method": {"name": "r²SCAN, with Löwdin's projections of the states", "program": "our DFT code", "known_error": "In our tests on 61 crystals, our DFT code and VASP agreed within 0.05 eV on a centre and 1 point on a share nine times in ten, but another choice of orbitals often changes a share by 10 to 60% of itself, and typically moves a centre by 0.1 eV, or by 0.3 for an early metal's d and 0.7 for a metal's p."}, "notes": ["Our DFT code projects the states on free atoms' orbitals, made orthogonal by Löwdin's method, and our own script averages over energy, so counts and shares are approximate.", "A shell's centre is the mean energy of the middle 80% of its filled states, over all its element's atoms, and its marks are the means around their 10% and 90% points. Its count includes its share of the bonds, so a formally empty shell has one too.", "Energies are from the Fermi level, and states are counted down to −17 eV. A shell may have gaps between its marks, so its centre is a mean and needn't be a level. Weight in a distant band can pull a mark far out, and the centre too.", "Densities of states are of both spins, and are converged to about 5%, except beside narrow peaks and in dips. Those at the Fermi level are averaged over about 0.1 eV, so beside a steep edge they take in its tail.", "The rest of the states lies in shells that aren't named, such as most elements' outer s, or in no orbital, as between the atoms. Most metals' empty p shells aren't projected on, so their neighbours' counts and shares take in part of that weight.", "The d shell of Sc is wide enough to take in part of the neighbours' states, so its weight in the filled states and at the Fermi level can be too high."], "structure": {"cell": {"a": 14.369, "b": 3.994, "c": 6.396, "beta": 112.5}, "sites": [["Sc", "2a", 0, 0, 0], ["Sc", "4i", 0.1305, 0, 0.5834], ["Al", "4i", 0.3277, 0, 0.0143], ["Ge", "4i", 0.2137, 0, 0.2503], ["Ge", "4i", 0.4932, 0, 0.6947]], "relaxed_in": "r²SCAN", "starting_structure": "a calculated one from the Alexandria database"}, "values": {"filled_shells": {"Sc 3d": {"electrons_per_atom": 1.9, "centre_eV": -2.28, "lower_mark_eV": -6.7, "upper_mark_eV": -0.4}, "Al 3p": {"electrons_per_atom": 2.1, "centre_eV": -5.0, "lower_mark_eV": -10.1, "upper_mark_eV": -1.6}, "Ge 4s": {"electrons_per_atom": 1.4, "centre_eV": -8.83, "lower_mark_eV": -10.9, "upper_mark_eV": -4.0}, "Ge 4p": {"electrons_per_atom": 3.1, "centre_eV": -3.12, "lower_mark_eV": -6.3, "upper_mark_eV": -1.2}}, "states_at_the_fermi_level_per_eV_per_atom": 0.32, "mean_states_per_eV_per_atom_in_ranges_from_the_fermi_level": {"−1.5 to 0 eV": 0.33, "−0.3 to 0 eV": 0.3, "0 to 0.3 eV": 0.39, "0 to 1.5 eV": 0.57}, "shares_at_the_fermi_level_percent": {"Sc 3d": 62, "Ge 4p": 20, "Al 3p": 8, "Ge 4s": 1, "the rest": 7}, "states_at_the_fermi_level_per_eV_per_atom_of_its_element": {"Sc 3d": 0.6, "Al 3p": 0.12, "Ge 4s": 0.01, "Ge 4p": 0.15}}, "ground_state": {"method": "r²SCAN", "program": "our DFT code", "energy_above_hull_meV_per_atom": 12, "magnetic_order": "none"}, "notes_on_the_results": {"notes": ["Within 1.5 eV of the Fermi level the density of states, per eV and atom and averaged over about 0.1 eV, is highest (0.75) at the upper end of that range. Within 1.5 eV of the Fermi level it is lowest (0.23) at −0.60 eV."]}, "run_times": {"this_property": ["Our DFT code, r²SCAN single point with density of states (9 atoms, 486 k-points, 3,179-point k-mesh for the density of states): 55 s on 16 vCPUs (AMD EPYC)."]}}